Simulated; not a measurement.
{"material": "Ir(001) on CaF₂(111) (fluorite structure)", "family": "metal films on oxides and halides", "design": {"metal": "Ir(001)", "substrate": "CaF2(111)"}, "interface": "Ir(001) on CaF₂(111) (fluorite structure)", "metal_structure": "fcc", "model": "A clean film on a clean face, at 0 K. It is strained to a common cell with at least six of its atoms to a layer, and never to a smaller one or a multiple of that, even where the two lattices match, so it usually meets the face at many different sites. The work of adhesion is the work to part them, or twice the metal's surface energy if that is less. The contact angle follows from it by the Young–Dupré equation.", "method": "r²SCAN+rVV10 with PAW at 450 eV, in the DFT code. The learned potential PET-MAD searched for the face's reconstruction and the film's placing, and DFT relaxed the lowest that it found, with the ceramic's lower half held and the film's outer layers rigid. There is no dipole correction. Each material's crystal and surface energy, and an insulator's band edges, were calculated once beforehand, and aren't among this design's timed runs.", "check_against_measurements": {"summary": "The work of adhesion was compared with published wetting, mostly read at second hand (Harding 1970, Ogino 1973, Li 1992, Gladkikh 2015, and others). Nearly all is of liquid drops, whose works were divided by 0.78, the median ratio of the liquids' measured tensions to the calculated surface energies. On 46 pairs, changes were 0.73 J/m² off, against 0.84 for predicting none, but changes of substrate alone were no better than predicting none, and Fe, Co and Ni on silica came out about 1 J/m² too low. So the least change is supported only for a change of metal. A single contact angle, fitted to all pairs, does better, at 0.60. Pairs that reacted in the laboratory were left out, though some are allowed here, such as Ti on MgO. The angle was not scored, and the height and the barrier are unchecked. Three pairs that were found later, on Y₂O₃ and BaTiO₃, were missed by 0.4 to 0.6 J/m², and leave those figures nearly as they are. Only 16 of the listed crystals were compared, so the rest are unchecked, as are films of Sb, Bi and compounds.", "properties": {"work of adhesion": {"bar": "missed, with an error in a change of 0.73 J/m² where at most 0.45 was allowed, and 73% of signs right where 80% were needed", "least_change_taken_as_resolved": "0.8 J/m²"}}, "failed": {"a work of adhesion's change between two substrates": "an error in a change of 0.68 J/m², against a bar of 0.45 and 0.60 for predicting no change"}}, "known_limit": "The work to part is the strained film's, while the metal's surface energy is the unstrained one. The contact angle, the cap on the work of adhesion and any interface energy therefore mix the two, and may be biased where the strain changes the film's area by over 5%, as it does in this cell. The size of that bias wasn't calculated.", "work_of_adhesion_J_per_m2": 0.52, "work_to_part_J_per_m2": 0.52, "work_to_part_before_sides_relax_J_per_m2": 0.61, "work_to_part_by_PET_MAD_J_per_m2": 0.13, "contact_angle_degrees": 149, "metal_surface_energy_J_per_m2": 3.55, "ceramic_surface_energy_mean_of_both_faces_J_per_m2": 0.6, "first_layer_above_highest_ceramic_atom_angstrom": 2.34, "first_layer_to_nearest_ceramic_atom": {"Ir–F": {"least_angstrom": 2.27, "mean_angstrom": 3.0}, "Ir–Ca": {"least_angstrom": 3.43, "mean_angstrom": 3.68}}, "area_angstrom2": 101.6, "film_principal_strains": [-0.0214, -0.0583], "angle_as_laid_between_film_shortest_in_plane_bond_and_face_shortest_repeat_degrees": 0.0, "k_mesh": [3, 2, 1], "electron_barrier_with_HSE06_edges_eV": 4.76, "ceramic_HSE06_gap_on_its_mesh_eV": 9.53, "barrier_range_over_the_middle_atoms_eV": 0.2, "barrier_definition": "The bulk's HSE06 conduction edge, lined up on the electrostatic potential at the slab's middle atoms, less the slab's r²SCAN+rVV10 Fermi level. The range is the span of those atoms' line-ups. That span is between single sites of a thin, relaxed slab, and isn't the mean's error. In 101 test designs the innermost atoms alone moved the mean by at most about 0.25 eV.", "bulk_HSE06_and_r2SCAN_edges_seconds_on_16_CPUs": 4, "structure_relaxed_by_PET_MAD": {"cell_angstrom": [[7.66, 0.0, 0.0], [0.0, 13.267, 0.0], [0.0, 0.0, 27.416]], "elements": ["F", "F", "F", "F", "F", "F", "F", "F", "Ca", "Ca", "Ca", "Ca", "Ca", "Ca", "Ca", "Ca", "F", "F", "F", "F", "F", "F", "F", "F", "F", "F", "F", "F", "F", "F", "F", "F", "Ca", "Ca", "Ca", "Ca", "Ca", "Ca", "Ca", "Ca", "F", "F", "F", "F", "F", "F", "F", "F", "F", "F", "F", "F", "F", "F", "F", "F", "Ca", "Ca", "Ca", "Ca", "Ca", "Ca", "Ca", "Ca", "F", "F", "F", "F", "F", "F", "F", "F", "Ir", "Ir", "Ir", "Ir", "Ir", "Ir", "Ir", "Ir", "Ir", "Ir", "Ir", "Ir", "Ir", "Ir", "Ir", "Ir", "Ir", "Ir", "Ir", "Ir", "Ir", "Ir", "Ir", "Ir", "Ir", "Ir", "Ir", "Ir", "Ir", "Ir", "Ir", "Ir", "Ir", "Ir", "Ir", "Ir", "Ir", "Ir", "Ir", "Ir", "Ir", "Ir", "Ir", "Ir", "Ir", "Ir", "Ir", "Ir", "Ir", "Ir", "Ir", "Ir", "Ir", "Ir", "Ir", "Ir", "Ir", "Ir", "Ir", "Ir"], "positions_angstrom": [[3.834, 8.845, 5.5], [5.749, 12.162, 5.5], [3.834, 2.212, 5.5], [5.749, 5.528, 5.5], [0.004, 8.845, 5.5], [1.919, 12.162, 5.5], [0.004, 2.212, 5.5], [1.919, 5.528, 5.5], [1.916, 7.737, 6.313], [3.831, 11.054, 6.313], [1.916, 1.104, 6.313], [3.831, 4.42, 6.313], [5.746, 7.737, 6.313], [0.001, 11.054, 6.313], [5.746, 1.104, 6.313], [0.001, 4.42, 6.313], [0.002, 6.633, 7.116], [1.917, 9.95, 7.116], [0.002, 13.266, 7.116], [1.917, 3.316, 7.116], [3.832, 6.633, 7.116], [5.747, 9.95, 7.116], [3.832, 13.266, 7.116], [5.747, 3.316, 7.116], [1.916, 7.739, 8.659], [3.83, 11.056, 8.659], [1.916, 1.105, 8.659], [3.83, 4.422, 8.659], [5.745, 7.739, 8.659], [0.001, 11.056, 8.659], [5.745, 1.105, 8.659], [0.001, 4.422, 8.659], [0.0, 6.633, 9.454], [1.915, 9.95, 9.454], [0.0, 0.0, 9.454], [1.915, 3.317, 9.454], [3.83, 6.633, 9.454], [5.745, 9.95, 9.454], [3.83, 0.0, 9.454], [5.745, 3.317, 9.454], [3.829, 8.819, 10.288], [5.741, 12.193, 10.296], [3.831, 2.209, 10.293], [5.746, 5.538, 10.285], [7.661, 8.846, 10.273], [1.917, 12.148, 10.279], [7.661, 2.239, 10.294], [1.914, 5.508, 10.292], [7.682, 6.626, 11.827], [1.928, 9.922, 11.842], [7.724, 13.31, 11.842], [1.961, 3.315, 11.9], [3.807, 6.568, 11.88], [5.731, 9.951, 11.807], [3.757, 13.306, 11.88], [5.698, 3.349, 11.848], [3.836, 8.835, 12.621], [5.745, 12.161, 12.603], [3.845, 2.199, 12.64], [5.762, 5.554, 12.606], [7.65, 8.853, 12.598], [1.905, 12.123, 12.614], [7.634, 2.233, 12.6], [1.889, 5.528, 12.63], [1.892, 7.699, 13.456], [3.846, 11.066, 13.372], [1.855, 1.203, 13.658], [3.905, 4.385, 13.662], [5.757, 7.735, 13.334], [7.644, 11.061, 13.316], [5.767, 1.11, 13.34], [7.626, 4.421, 13.389], [4.176, 9.519, 16.102], [4.181, 6.891, 16.1], [4.176, 4.213, 16.0], [4.196, 1.553, 16.104], [4.177, 12.189, 16.095], [1.621, 9.536, 16.104], [1.623, 6.862, 16.075], [1.61, 4.233, 16.099], [1.626, 1.576, 16.01], [1.623, 12.161, 16.107], [6.728, 9.524, 16.098], [6.725, 6.869, 16.092], [6.743, 4.217, 16.081], [6.718, 1.568, 16.092], [6.729, 12.184, 16.098], [5.452, 10.859, 18.027], [5.453, 8.206, 18.022], [5.446, 5.541, 18.008], [5.447, 2.917, 18.004], [5.454, 0.235, 18.027], [2.899, 10.857, 18.028], [2.898, 8.205, 18.023], [2.902, 5.548, 18.006], [2.899, 2.895, 17.989], [2.897, 0.248, 18.012], [0.343, 10.854, 18.023], [0.345, 8.205, 18.025], [0.345, 5.559, 18.018], [0.352, 2.875, 18.003], [0.35, 0.25, 18.012], [4.175, 9.531, 19.999], [4.175, 6.878, 19.999], [4.175, 4.224, 19.999], [4.175, 1.571, 19.999], [4.175, 12.184, 19.999], [1.622, 9.531, 19.999], [1.622, 6.878, 19.999], [1.622, 4.224, 19.999], [1.622, 1.571, 19.999], [1.622, 12.184, 19.999], [6.728, 9.531, 19.999], [6.728, 6.878, 19.999], [6.728, 4.224, 19.999], [6.728, 1.571, 19.999], [6.728, 12.184, 19.999], [5.452, 10.858, 21.916], [5.452, 8.204, 21.916], [5.452, 5.551, 21.916], [5.452, 2.898, 21.916], [5.452, 0.244, 21.916], [2.898, 10.858, 21.916], [2.898, 8.204, 21.916], [2.898, 5.551, 21.916], [2.898, 2.898, 21.916], [2.898, 0.244, 21.916], [0.345, 10.858, 21.916], [0.345, 8.204, 21.916], [0.345, 5.551, 21.916], [0.345, 2.898, 21.916], [0.345, 0.244, 21.916]]}, "structure_relaxed_by_DFT": {"cell_angstrom": [[7.66, 0.0, 0.0], [0.0, 13.267, 0.0], [0.0, 0.0, 27.416]], "elements": ["F", "F", "F", "F", "F", "F", "F", "F", "Ca", "Ca", "Ca", "Ca", "Ca", "Ca", "Ca", "Ca", "F", "F", "F", "F", "F", "F", "F", "F", "F", "F", "F", "F", "F", "F", "F", "F", "Ca", "Ca", "Ca", "Ca", "Ca", "Ca", "Ca", "Ca", "F", "F", "F", "F", "F", "F", "F", "F", "F", "F", "F", "F", "F", "F", "F", "F", "Ca", "Ca", "Ca", "Ca", "Ca", "Ca", "Ca", "Ca", "F", "F", "F", "F", "F", "F", "F", "F", "Ir", "Ir", "Ir", "Ir", "Ir", "Ir", "Ir", "Ir", "Ir", "Ir", "Ir", "Ir", "Ir", "Ir", "Ir", "Ir", "Ir", "Ir", "Ir", "Ir", "Ir", "Ir", "Ir", "Ir", "Ir", "Ir", "Ir", "Ir", "Ir", "Ir", "Ir", "Ir", "Ir", "Ir", "Ir", "Ir", "Ir", "Ir", "Ir", "Ir", "Ir", "Ir", "Ir", "Ir", "Ir", "Ir", "Ir", "Ir", "Ir", "Ir", "Ir", "Ir", "Ir", "Ir", "Ir", "Ir", "Ir", "Ir", "Ir", "Ir"], "positions_angstrom": [[3.834, 8.845, 5.5], [5.749, 12.162, 5.5], [3.834, 2.212, 5.5], [5.749, 5.528, 5.5], [0.004, 8.845, 5.5], [1.919, 12.162, 5.5], [0.004, 2.212, 5.5], [1.919, 5.528, 5.5], [1.916, 7.737, 6.313], [3.831, 11.054, 6.313], [1.916, 1.104, 6.313], [3.831, 4.42, 6.313], [5.746, 7.737, 6.313], [0.001, 11.054, 6.313], [5.746, 1.104, 6.313], [0.001, 4.42, 6.313], [0.002, 6.633, 7.116], [1.917, 9.95, 7.116], [0.002, 13.266, 7.116], [1.917, 3.316, 7.116], [3.832, 6.633, 7.116], [5.747, 9.95, 7.116], [3.832, 13.266, 7.116], [5.747, 3.316, 7.116], [1.916, 7.739, 8.659], [3.83, 11.056, 8.659], [1.916, 1.105, 8.659], [3.83, 4.422, 8.659], [5.745, 7.739, 8.659], [0.001, 11.056, 8.659], [5.745, 1.105, 8.659], [0.001, 4.422, 8.659], [0.0, 6.633, 9.454], [1.915, 9.95, 9.454], [0.0, 0.0, 9.454], [1.915, 3.317, 9.454], [3.83, 6.633, 9.454], [5.745, 9.95, 9.454], [3.83, 0.0, 9.454], [5.745, 3.317, 9.454], [3.826, 8.815, 10.254], [5.74, 12.197, 10.271], [3.83, 2.207, 10.251], [5.746, 5.537, 10.241], [7.661, 8.845, 10.239], [1.919, 12.143, 10.245], [7.658, 2.241, 10.26], [1.913, 5.506, 10.253], [7.683, 6.616, 11.776], [1.929, 9.921, 11.799], [7.749, 13.326, 11.804], [1.97, 3.311, 11.851], [3.804, 6.55, 11.827], [5.722, 9.949, 11.76], [3.732, 13.32, 11.842], [5.685, 3.357, 11.795], [3.835, 8.83, 12.597], [5.742, 12.166, 12.586], [3.849, 2.207, 12.616], [5.764, 5.552, 12.575], [7.649, 8.847, 12.575], [1.905, 12.112, 12.606], [7.632, 2.243, 12.582], [1.89, 5.527, 12.609], [1.888, 7.697, 13.354], [3.85, 11.067, 13.283], [1.841, 1.243, 13.644], [3.911, 4.386, 13.601], [5.757, 7.722, 13.231], [7.63, 11.062, 13.21], [5.766, 1.12, 13.242], [7.628, 4.413, 13.299], [4.174, 9.515, 16.012], [4.174, 6.887, 16.008], [4.174, 4.208, 15.89], [4.179, 1.553, 16.017], [4.174, 12.182, 15.988], [1.62, 9.538, 16.008], [1.618, 6.865, 15.967], [1.62, 4.229, 16.009], [1.621, 1.566, 15.885], [1.621, 12.159, 16.025], [6.726, 9.523, 16.01], [6.727, 6.873, 15.992], [6.724, 4.218, 15.974], [6.727, 1.559, 15.987], [6.725, 12.175, 16.003], [5.45, 10.852, 17.906], [5.45, 8.194, 17.897], [5.447, 5.535, 17.882], [5.448, 2.909, 17.869], [5.451, 0.231, 17.893], [2.897, 10.85, 17.904], [2.897, 8.194, 17.898], [2.896, 5.541, 17.879], [2.896, 2.888, 17.865], [2.896, 0.241, 17.888], [0.343, 10.846, 17.903], [0.343, 8.196, 17.9], [0.345, 5.548, 17.88], [0.35, 2.871, 17.864], [0.348, 0.245, 17.888], [4.174, 9.523, 19.896], [4.174, 6.87, 19.896], [4.174, 4.217, 19.896], [4.174, 1.563, 19.896], [4.174, 12.177, 19.896], [1.62, 9.523, 19.896], [1.62, 6.87, 19.896], [1.62, 4.217, 19.896], [1.62, 1.563, 19.896], [1.62, 12.177, 19.896], [6.727, 9.523, 19.896], [6.727, 6.87, 19.896], [6.727, 4.217, 19.896], [6.727, 1.563, 19.896], [6.727, 12.177, 19.896], [5.45, 10.85, 21.813], [5.45, 8.197, 21.813], [5.45, 5.543, 21.813], [5.45, 2.89, 21.813], [5.45, 0.236, 21.813], [2.897, 10.85, 21.813], [2.897, 8.197, 21.813], [2.897, 5.543, 21.813], [2.897, 2.89, 21.813], [2.897, 0.236, 21.813], [0.344, 10.85, 21.813], [0.344, 8.197, 21.813], [0.344, 5.543, 21.813], [0.344, 2.89, 21.813], [0.344, 0.236, 21.813]]}, "notes_on_the_results": {"warnings": ["The ceramic's highest atom, from which the height is taken, is one F that stands 0.26 Å higher than the top of the bare face. It needn't have risen alone."]}, "run_times": ["search of a film's placings with PET-MAD (132 atoms): 84 s on 16 vCPUs (AMD EPYC).", "r²SCAN+rVV10 relaxation of a slab, 5 runs (60 to 132 atoms): 32 to 299 s each on 16 vCPUs (AMD EPYC).", "r²SCAN+rVV10 levels of a slab (132 atoms): 86 s on 16 vCPUs (AMD EPYC)."]}